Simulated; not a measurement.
{"formula": "C4H10CaN2O5", "space_group": "P-1", "property": "effective masses", "method": {"name": "r²SCAN+rVV10 without spin–orbit coupling or phonons, as the bare bands' conductivity masses, averaged over each edge's carriers at 300 K", "program": "The DFT code and BoltzTraP2 26.3.1"}, "notes": ["A carrier's mass is the harmonic mean over directions.", "The distance to the next band is the least at one k-point, among the states within 0.1 eV of the edge.", "Coordinates of k are in the reciprocal axes of the conventional cell.", "The remaining notes are on the crystal's structure and ground state.", "The gap in r²SCAN+rVV10 is typically 20 to 30% too narrow, by our tests."], "caution": "Some of these results are doubtful; see the notes after them.", "structure": {"cell": {"a": 6.417, "b": 7.662, "c": 8.013, "alpha": 79.03, "beta": 80.83, "gamma": 72.04}, "sites": [["Ca", "2i", 0.1861, 0.1227, 0.0542], ["C", "2i", 0.015, 0.815, 0.3429], ["C", "2i", 0.2055, 0.8171, 0.4339], ["C", "2i", 0.3928, 0.7367, 0.8728], ["C", "2i", 0.4149, 0.3907, 0.225], ["O", "2i", -0.0034, 0.1083, 0.8104], ["O", "2i", 0.1173, 0.2693, 0.5716], ["O", "2i", 0.208, 0.7055, 0.8827], ["O", "2i", 0.2614, 0.3533, 0.8231], ["O", "2i", 0.4274, 0.8649, 0.9315], ["N", "2i", 0.1971, 0.3823, 0.2026], ["N", "2i", 0.3203, 0.951, 0.3446], ["H", "2i", 0.1195, 0.5019, 0.1305], ["H", "2i", 0.1084, 0.3767, 0.3199], ["H", "2i", 0.1426, 0.839, 0.5657], ["H", "2i", 0.2089, 0.343, 0.7166], ["H", "2i", 0.24, 0.4845, 0.8299], ["H", "2i", 0.3159, 0.6751, 0.4431], ["H", "2i", 0.3104, 0.0477, 0.4187], ["H", "2i", 0.4302, 0.5317, 0.1921], ["H", "2i", 0.4426, 0.3471, 0.3601], ["H", "2i", 0.4817, 0.8878, 0.3123]], "relaxed_in": "r²SCAN+rVV10", "starting_structure": "a measured one from the Crystallography Open Database"}, "values": {"electron_mass_mₑ": 4.0, "electron_masses_by_direction_mₑ": {"at 14° from [1−1−1]": 2.2, "at 19° from [101]": 3.7, "at 5° from [11−1]": 44}, "electron_density_of_states_mass_mₑ": 6.6, "effective_density_of_conduction_states_at_300_K_per_cm3": 4.3e+20, "conduction_bottom_at": "zone-boundary point k = (0.5, 0, 0.5)", "distance_to_the_next_conduction_band_eV": 0.16, "hole_mass_mₑ": 4.5, "hole_masses_by_direction_mₑ": {"at 17° from [10−1]": 3.2, "at 10° from [110]": 3.8, "at 22° from [1−11]": 11}, "hole_density_of_states_mass_mₑ": 4.4, "effective_density_of_valence_states_at_300_K_per_cm3": 2.3e+20, "valence_top_at": "zone-boundary point k = (0.5, 0, 0)", "distance_to_the_next_valence_band_eV": 0.02}, "ground_state": {"method": "r²SCAN+rVV10", "program": "dft", "energy_above_hull_meV_per_atom": 86, "magnetic_order": "none"}, "notes_on_the_results": {"notes": ["The remaining notes are on the crystal's structure and ground state.", "Its volume ends 7% smaller than in the measured structure from which it began. The calculation leaves out thermal and zero-point expansion."], "on_the_method": {"known_error": "We have no test on bands as narrow as its electrons' and holes', whose masses depend strongly on the functional, and whose real carriers often hop as small polarons."}}, "run_times": {"this_property": ["r²SCAN+rVV10 single point with band energies, 5 runs (44 atoms, 36 k-points): from 20 s (bands at 100 k-points) to 29 s (bands at 320 k-points) on 16 vCPUs (AMD EPYC), summing to 2.1 min.", "BoltzTraP2, band interpolation and Boltzmann transport (44 atoms, 7 bands, 448 irreducible k-points): 8 s on 4 vCPUs (AMD EPYC).", "Together these used 34 vCPU-minutes."]}}